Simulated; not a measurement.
{"formula": "Tl3CeBr2Cl6", "space_group": "P2/m", "property": "electric field gradients and quadrupole couplings", "method": {"name": "r²SCAN+rVV10", "program": "dft", "known_error": "In our tests on 74 crystals, 83 quadrupole couplings of various elements lay typically 10% from the measured ones, and within 25% four times in five, though small ones can be far off."}, "notes": ["The gradients are for atoms at rest. Vzz is the tensor's principal value of largest size. A coupling is the size of eQVzz/h, for the isotope's tabulated quadrupole moment Q (Stone, IAEA, INDC(NDS)-0833, 2021). A site's number counts its element's sites in the structure's order.", "Spin–orbit coupling is left out, which can move the gradients at and beside Tl and Ce. In our tests it moved some heavy elements' by next to nothing, and Bi's in Bi₂Se₃ by over half.", "We haven't compared a gradient at Tl1, Tl2 and Tl3 with measurement, so the known error doesn't cover it."], "caution": "The crystal's structure or ground state is in some doubt; see the notes after the results.", "structure": {"cell": {"a": 6.18, "b": 8.022, "c": 16.165, "beta": 90.36}, "sites": [["Tl", "1a", 0, 0, 0], ["Tl", "1f", 0, 0.5, 0.5], ["Tl", "4o", 0.4366, 0.231, 0.7469], ["Ce", "1e", 0.5, 0.5, 0], ["Ce", "1g", 0.5, 0, 0.5], ["Br", "2m", 0.2025, 0, 0.1363], ["Br", "2n", 0.1418, 0.5, 0.6955], ["Cl", "2m", 0.1998, 0, 0.6146], ["Cl", "2n", 0.2964, 0.5, 0.1394], ["Cl", "4o", 0.25, 0.2642, 0.9342], ["Cl", "4o", 0.3058, 0.2359, 0.4136]], "relaxed_in": "r²SCAN+rVV10", "starting_structure": "a calculated one from the Alexandria database"}, "values": {"sites": {"Tl1": {"Vzz_1e21_V_per_m2": -46.5, "asymmetry": 0.18}, "Tl2": {"Vzz_1e21_V_per_m2": -9.41, "asymmetry": 0.07}, "Tl3": {"Vzz_1e21_V_per_m2": -18.5, "asymmetry": 0.57}, "Ce1": {"Vzz_1e21_V_per_m2": null}, "Ce2": {"Vzz_1e21_V_per_m2": null}, "Br1": {"Vzz_1e21_V_per_m2": 62.2, "asymmetry": 0.04, "isotope": "79Br", "quadrupole_coupling_size_MHz": 464, "highest_NQR_line_MHz": 232}, "Br2": {"Vzz_1e21_V_per_m2": -11.1, "asymmetry": 0.14, "isotope": "79Br", "quadrupole_coupling_size_MHz": 83.0, "highest_NQR_line_MHz": 41.7}, "Cl1": {"Vzz_1e21_V_per_m2": 2.55, "asymmetry": 0.52, "Vzz_axis": "at 28° to its shortest bond (to Ce)", "isotope": "35Cl", "quadrupole_coupling_size_MHz": 5.04, "highest_NQR_line_MHz": 2.63}, "Cl2": {"Vzz_1e21_V_per_m2": 2.84, "asymmetry": 0.16, "Vzz_axis": "at 20° to its shortest bond (to Ce)", "isotope": "35Cl", "quadrupole_coupling_size_MHz": 5.61, "highest_NQR_line_MHz": 2.82}, "Cl3": {"Vzz_1e21_V_per_m2": 6.93, "asymmetry": 0.59, "Vzz_axis": "at 31° to its shortest bond (to Ce)", "isotope": "35Cl", "quadrupole_coupling_size_MHz": 13.7, "highest_NQR_line_MHz": 7.24}, "Cl4": {"Vzz_1e21_V_per_m2": -4.49, "asymmetry": 0.16, "Vzz_axis": "at 86° to its shortest bond (to Ce)", "isotope": "35Cl", "quadrupole_coupling_size_MHz": 8.87, "highest_NQR_line_MHz": 4.46}}}, "ground_state": {"method": "r²SCAN+rVV10", "program": "dft", "energy_above_hull_meV_per_atom": 81, "magnetic_order": "none"}, "notes_on_the_results": {"notes": ["In 10²¹ V/m², Vzz comes out as −8.44 (asymmetry 0.60) at Ce1 and +5.9 (asymmetry 0.31) at Ce2. That isn't given as a value, since the f shell may be partly filled, and this calculation can't be relied on for which of its orbitals are filled.", "By Löwdin's projections, Cl2's p orbital along the axis of Vzz holds 1.71 electrons, and the two across it 1.80 each on average; Cl3's p orbital along the axis of Vzz holds 1.69 electrons, and the two across it 1.84 each on average; Cl4's p orbital along the axis of Vzz holds 1.86 electrons, and the two across it 1.75 each on average. These counts move charge from anions to cations, so they compare only between sites with like neighbours, and to about 0.03 electron. In our tests an imbalance of under 0.2 electron followed the gradient poorly.", "The remaining notes are on the crystal's structure and ground state.", "The crystal's relaxation began in space group C2/m with 12 atoms in the primitive cell, and didn't keep that symmetry.", "In r²SCAN+rVV10, a gap as narrow as this crystal's is often half the real one, or less."]}, "run_times": {"this_property": ["r²SCAN+rVV10 single point with electric field gradients (24 atoms, 120 k-points): 67 s on 16 vCPUs (Intel Xeon).", "r²SCAN+rVV10 single point (24 atoms, 120 k-points): 1.8 min on 16 vCPUs (Intel Xeon).", "Together these used 46 vCPU-minutes."]}}